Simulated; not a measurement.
{"formula": "Ni3Si", "space_group": "Pm-3m", "property": "the elastic constants, and the bulk, shear and Young's moduli", "method": {"name": "small strains, starting from the crystal as relaxed in revTPSS", "program": "VASP 6.6.1", "run_in": "revTPSS", "as_run": ["VASP strained the relaxed crystal, in revTPSS."], "in_general": "The cell is strained slightly along each independent direction, its atoms are relaxed, and the elastic constants are read from the stresses, in the ground state's own method and magnetic order. The moduli are Hill's means for a dense polycrystal at 0 K. They say how a perfect crystal gives at first, and nothing of when it yields or breaks. Our DFT code, VASP or ABINIT gives the forces and stresses, and our own scripts fit the constants to them. Outside our DFT code they also relax the atoms, and they correct VASP's stress for its cutoff."}, "notes": ["VASP strained the relaxed crystal, in revTPSS."], "structure": {"cell": {"a": 3.454}, "sites": [["Ni", "3c", 0, 0.5, 0.5], ["Si", "1a", 0, 0, 0]], "relaxed_in": "revTPSS", "starting_structure": "a calculated one from the Materials Project"}, "values": {"bulk_modulus_in_GPa": 252, "shear_modulus_in_GPa": 124, "Young's_modulus_in_GPa": 320}, "notes_on_the_results": {"notes": ["Elastic constants in GPa (atoms relaxed under strains of about 2%): C₁₁ = 365, C₁₂ = 196, C₄₄ = 160.", "A polycrystal, by Hill's mean: bulk modulus 252 GPa, shear modulus 124 GPa, Young's modulus 320 GPa, Poisson's ratio 0.29."]}, "run_times": {"this_calculation": ["The learned potential PET-OMat, finite-difference Hessian to precondition DFT's relaxation, 2 runs (4 atoms): 1 s each on 4 vCPUs (AMD EPYC).", "VASP, revTPSS relaxation in a fixed cell for the elastic constants, 2 runs (4 atoms, 21×21×21 k-mesh, 1 step): 4.6 to 6.3 min each on 32 vCPUs (AMD EPYC).", "Together these used 5.8 vCPU-hours."]}}